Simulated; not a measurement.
{"formula": "Ag2MgGeS4", "space_group": "Pmn2_1", "property": "surface energy and band edges", "of": {"face": "(1 1 0)", "termination": "Mg, with S at 0.15 Å beneath it as cut"}, "method": {"name": "r²SCAN on a slab, with HSE06 for the band edges that are marked so", "program": "dft", "known_error": "In our tests on ten faces, ionisation energies were on average 0.4 eV off in HSE06 and 0.8 in r²SCAN, and up to 1.1 and 1.7 too low (MgO), and seven faces' affinities 0.3 and 0.4 eV off on average, and up to 0.9 and 1.2; the surface energy is untested."}, "notes": ["The cut breaks 5.8 Ag–S (2.56 Å) and 2.9 Mg–S (2.49 Å) bonds per nm², for the two new faces together.", "The slab is bare and stoichiometric. A learned potential (PET-OMat) chose its cut and starting positions, from which r²SCAN relaxed it, with its middle held. A reconstruction may have been missed.", "The remaining notes are on the crystal's structure and ground state.", "r²SCAN puts Cu's and Ag's filled d levels too high, so such a compound's gap is typically 0.6 to 1.1 eV too narrow, and can close."], "structure": {"cell": {"a": 7.688, "b": 7.071, "c": 6.581}, "sites": [["Ag", "4b", 0.2413, 0.174, 0], ["Mg", "2a", 0, 0.3541, 0.4787], ["Ge", "2a", 0, 0.6713, 0.9849], ["S", "2a", 0, 0.3826, 0.8527], ["S", "2a", 0, 0.6659, 0.3224], ["S", "4b", 0.2366, 0.8291, 0.8824]], "relaxed_in": "r²SCAN", "starting_structure": "a calculated one from the Alexandria database", "slab": {"atoms": 48, "thickness_A": 15.6, "surface_cell": {"a": 6.58, "b": 10.45, "gamma": 90.0}}}, "values": {"surface_energy_J_per_m2": 0.32, "ionisation_energy_eV": 5.62, "electron_affinity_eV": 4.09, "ionisation_energy_hse06_eV": 6.07, "electron_affinity_hse06_eV": 3.87, "gap_at_face_eV": 1.53, "tensile_surface_stress_averaged_over_directions_N_per_m": -0.2, "outer_atoms_move_out_from_slab_middle_A": {"Mg": -0.77}}, "ground_state": {"method": "r²SCAN", "program": "dft", "energy_above_hull_meV_per_atom": 8, "magnetic_order": "none"}, "run_times": {"this_property": ["The learned potential PET-OMat, first guess at the structure, which DFT may not use (16 atoms): 7 s on 4 vCPUs (AMD EPYC).", "The learned potential PET-OMat, screening and relaxations of candidate slabs, 3 runs (at most 128 atoms): from 60 s (1 face) to 7.9 min (14 faces) on 16 vCPUs (AMD EPYC), summing to 11 min.", "r²SCAN relaxation in a fixed cell, 6 runs (cell with vacuum): from 17 s (32 atoms, 9 k-points, 5 steps) to 55 s (96 atoms, 3 k-points, 6 steps) on 16 vCPUs (AMD EPYC), summing to 3.0 min.", "r²SCAN single point, 7 runs: from 21 s (16 atoms, 48 k-points) to 56 s (32 atoms, 8 k-points, cell with vacuum) on 4 vCPUs (AMD EPYC), summing to 3.9 min.", "r²SCAN single point, 5 runs (cell with vacuum): from 17 s (64 atoms, 2 k-points) to 84 s (96 atoms, 8 k-points) on 16 vCPUs (AMD EPYC), summing to 3.1 min.", "r²SCAN single point with band energies, 3 runs (cell with vacuum): from 42 s (48 atoms, 8 k-points, bands at 14 k-points) to 3.8 min (96 atoms, 8 k-points, bands at 14 k-points) on 16 vCPUs (AMD EPYC), summing to 5.3 min.", "r²SCAN single point with band energies, 2 runs (16 atoms, bands at 1 k-point): 12 s (24 k-points) and 15 s (36 k-points) on 4 vCPUs (AMD EPYC).", "HSE06 single point (16 atoms, 36 k-points): 21 s on 16 vCPUs (AMD EPYC).", "HSE06 single point, 3 runs (cell with vacuum): from 42 s (32 atoms, 4 k-points) to 91 s (64 atoms, 2 k-points) on 16 vCPUs (AMD EPYC), summing to 3.0 min.", "Together these used 7.2 vCPU-hours.", "These runs were for 3 cuts of its faces together."]}}